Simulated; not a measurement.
{"formula": "Na3VO3S", "space_group": "R3c", "property": "orbital make-up of the electronic states", "method": {"name": "r²SCAN, with Löwdin's projections of the states", "program": "our DFT code", "known_error": "In our tests on 61 crystals, our DFT code and VASP agreed within 0.05 eV on a centre and 1 point on a share nine times in ten, but another choice of orbitals often changes a share by 10 to 60% of itself, and typically moves a centre by 0.1 eV, or by 0.3 for an early metal's d and 0.7 for a metal's p."}, "notes": ["Our DFT code projects the states on free atoms' orbitals, made orthogonal by Löwdin's method, and our own script averages over energy, so counts and shares are approximate.", "A shell's centre is the mean energy of the middle 80% of its filled states, over all its element's atoms, and its marks are the means around their 10% and 90% points. Its count includes its share of the bonds, so a formally empty shell has one too.", "What a shell has below the lowest energy that is counted, as in the 2s bands of N, O and F, is left out, so its count can be short.", "Energies are from the valence-band top, and states are counted down to −12 eV. A shell may have gaps between its marks, so its centre is a mean and needn't be a level. Weight in a distant band can pull a mark far out, and the centre too.", "The shares of the highest filled and the lowest empty state are means over any states that are degenerate with them. Those within 0.3 eV can differ, since a flatter band nearby can outweigh that state.", "The rest of the states lies in shells that aren't named, such as most elements' outer s, or in no orbital, as between the atoms. Most metals' empty p shells aren't projected on, so their neighbours' counts and shares take in part of that weight.", "The remaining notes are on the crystal's structure and ground state.", "In a chromate or an alkali metal's vanadate, the gap in r²SCAN can be too wide, as four were by 15 to 23% in our tests."], "values": {"filled_shells": {"V 3d": {"electrons_per_atom": 3.1, "centre_eV": -3.09, "lower_mark_eV": -3.6, "upper_mark_eV": -1.8}, "O 2p": {"electrons_per_atom": 4.9, "centre_eV": -2.32, "lower_mark_eV": -3.5, "upper_mark_eV": -0.9}, "S 3p": {"electrons_per_atom": 5.0, "centre_eV": -0.66, "lower_mark_eV": -2.1, "upper_mark_eV": -0.1}}, "shares_within_0.3_eV_of_the_valence_band_top_percent": {"S 3p": 73, "O 2p": 22, "V 3d": 2, "the rest": 4}, "shares_within_0.3_eV_of_the_conduction_band_bottom_percent": {"V 3d": 67, "O 2p": 21, "S 3p": 5, "the rest": 7}, "shares_of_the_highest_filled_state_percent": {"S 3p": 70, "O 2p": 26, "the rest": 3}, "shares_of_the_lowest_empty_state_percent": {"V 3d": 69, "O 2p": 19, "S 3p": 2, "the rest": 9}}, "structure": {"cell": {"a": 8.51, "c": 12.164}, "sites": [["Na", "18b", -0.0003, 0.309, 0], ["V", "6a", 0, 0, 0.2176], ["O", "18b", 0.0002, 0.1888, 0.1742], ["S", "6a", 0, 0, 0.4009]], "relaxed_in": "r²SCAN", "starting_structure": "a calculated one from the Materials Project"}, "ground_state": {"method": "r²SCAN", "program": "our DFT code", "energy_above_hull_meV_per_atom": 0, "magnetic_order": "none"}, "run_times": {"this_property": ["Our DFT code, r²SCAN single point with density of states (16 atoms, 4×4×4 k-mesh, 9×9×9 k-mesh for the density of states): 16 s on 16 vCPUs (AMD EPYC)."]}}